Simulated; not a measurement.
{"formula": "Zr6O2N", "space_group": "Pnnm", "property": "optical response and colour of a metal", "method": {"name": "r²SCAN", "program": "dft", "known_error": "In our tests on 21 metals, its reflectance near 633 nm missed the measured one by 4 percentage points in the median, but by 19 to 28 in copper, TiN and AuAl₂, and in an earlier test by 38 in VN."}, "notes": ["The spectrum is that of independent particles, without local fields or spin–orbit coupling. The free electrons' damping isn't calculated, but taken as 0.1 eV. The transitions between bands are smeared by 0.1 eV, and their lifetimes, which would smooth peaks and dips, are left out.", "A reflectance is a flat surface's at normal incidence, and the colour is that of its mirror reflection in daylight. They and ε are means over polarisations. The film is free-standing and has that mean ε, and the sunlight is AM1.5G. The sphere is far smaller than the wavelength, and a value for a range is a mean over photon energy.", "The lowest plasmon is taken as the first energy at which ε₁ rises through zero with an ε₂ under 2, or under 5 if that zero is sharp. The strongest peak of energy loss can lie far higher. Over 8 eV ε₁ often grazes zero, so the plasmon can be many eV wide, and another zero could have counted. Its energy hasn't been tested against measurement."], "structure": {"cell": {"a": 5.187, "b": 5.664, "c": 9.808}, "sites": [["Zr", "4g", 0.2556, 0.1751, 0], ["Zr", "8h", 0.2484, 0.6602, 0.168], ["O", "4e", 0, 0, 0.161], ["N", "2c", 0, 0.5, 0]], "relaxed_in": "r²SCAN", "starting_structure": "a calculated one from the Alexandria database"}, "values": {"unscreened_plasma_energy_of_free_electrons_eV": 2.55, "least_unscreened_plasma_energy_over_polarisations_eV": 2.17, "polarisation_of_plasmon_and_onset": "along a", "lowest_plasmon_eV": 16.35, "interband_onset_eV": null, "reflectance_percent": {"450 nm": 46, "550 nm": 48, "633 nm": 49, "650 nm": 50}, "permittivity_at_633_nm": {"ε1": 4.6, "ε2": 18}, "interband_ε2": {"0.5 eV": 32, "0.75 eV": 26, "1 eV": 25, "1.25 eV": 23, "1.5 eV": 19, "2 eV": 17, "3 eV": 13, "5 eV": 8.5}, "colour_CIELAB": {"L*": 75, "a*": 0, "b*": 2, "C*": 2}, "sunlight_absorbed_by_an_opaque_piece_percent": 50, "daylight_through_a_10_nm_film_percent": 27, "width_of_hyperbolic_range_eV": 0.0, "absorption_of_a_small_sphere_in_water_um2_per_um3": {"400 to 700 nm": 14, "700 to 1350 nm": 4.9}, "mean_interband_ε2_from_800_to_2500_nm": 24}, "ground_state": {"method": "r²SCAN", "program": "dft", "energy_above_hull_meV_per_atom": 20, "magnetic_order": "none"}, "notes_on_the_results": {"notes": ["The free electrons' plasma energy is 2.55 eV (3.1 along a, 2.3 along b and 2.2 along c). The plasmon is given for light polarised along a, where the crystal conducts best. That polarisation's ε₁ first rises through zero at 0.69 eV, but with an ε₂ of 33 that is too damped to count as a plasmon. The lowest zero that is sharp, or has little loss, is the plasmon at 16.35 eV.", "For light polarised along a, the ε₂ of the transitions between bands is already over 1 at 0.3 eV, the lowest energy that is looked at, so no onset is given. A clear window, in which it stays under 1 just above the plasmon, is looked for only where the plasmon lies under 5 eV.", "At 633 nm, by axis, ε is −0.99 + 17i along a, 9.0 + 17i along b and 5.9 + 20i along c. Depending on the polarisation, it reflects 52% along a, 46% along b and 50% along c, a contrast of 6 points.", "The absorption of a small sphere of it in water has no strong, clear peak between 0.5 and 5 eV, but rises to 54 μm² per μm³ by 5 eV. The sphere's plasmon needs ε₁ near −3.5 and a small ε₂.", "From 3.31 eV to 5.23 eV, ε₁ is negative for one polarisation and positive for another, and that is the widest of several such stretches. But to count as hyperbolic it has to be larger in size than ε₂ in both, and no such range is 0.05 eV wide. Within that stretch it comes nearest at 3.93 eV, where ε is −2.0 + 9.7i along a, 2.3 + 11i along b and 2.1 + 12i along c."]}, "run_times": {"this_property": ["r²SCAN single point with independent-particle optics (18 atoms, 216 k-points, 147 empty bands): 26 min on 16 vCPUs (AMD EPYC)."]}}